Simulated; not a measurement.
{"formula": "CaCu2Al3", "space_group": "Cmcm", "property": "orbital make-up of the electronic states", "method": {"name": "r²SCAN, with Löwdin's projections of the states", "program": "our DFT code", "known_error": "In our tests on 61 crystals, our DFT code and VASP agreed within 0.05 eV on a centre and 1 point on a share nine times in ten, but another choice of orbitals often changes a share by 10 to 60% of itself, and typically moves a centre by 0.1 eV, or by 0.3 for an early metal's d and 0.7 for a metal's p."}, "notes": ["Our DFT code projects the states on free atoms' orbitals, made orthogonal by Löwdin's method, and our own script averages over energy, so counts and shares are approximate.", "A shell's centre is the mean energy of the middle 80% of its filled states, over all its element's atoms, and its marks are the means around their 10% and 90% points. Its count includes its share of the bonds, so a formally empty shell has one too.", "Energies are from the Fermi level, and states are counted down to −12 eV, or −17 for Al 3p. A shell may have gaps between its marks, so its centre is a mean and needn't be a level. Weight in a distant band can pull a mark far out, and the centre too.", "Densities of states are of both spins, and are converged to about 5%, except beside narrow peaks and in dips. Those at the Fermi level are averaged over about 0.1 eV, so beside a steep edge they take in its tail.", "The rest of the states lies in shells that aren't named, such as most elements' outer s, or in no orbital, as between the atoms. Most metals' empty p shells aren't projected on, so their neighbours' counts and shares take in part of that weight.", "The empty d shell of Ca is projected on for the shares, and not for the counts.", "The d shell of Ca is wide enough to take in part of the neighbours' states, so its weight at the Fermi level can be too high."], "structure": {"cell": {"a": 10.141, "b": 8.141, "c": 5.081}, "sites": [["Ca", "4c", 0, 0.1635, 0.25], ["Cu", "8e", 0.291, 0, 0], ["Al", "4c", 0, 0.5621, 0.25], ["Al", "8g", 0.1928, 0.7733, 0.25]], "relaxed_in": "r²SCAN", "starting_structure": "a calculated one from the Alexandria database"}, "values": {"filled_shells": {"Cu 3d": {"electrons_per_atom": 9.7, "centre_eV": -3.92, "lower_mark_eV": -4.9, "upper_mark_eV": -2.9}, "Al 3p": {"electrons_per_atom": 2.7, "centre_eV": -3.25, "lower_mark_eV": -7.1, "upper_mark_eV": -0.7}}, "states_at_the_fermi_level_per_eV_per_atom": 0.17, "mean_states_per_eV_per_atom_in_ranges_from_the_fermi_level": {"−1.5 to 0 eV": 0.35, "−0.3 to 0 eV": 0.22, "0 to 0.3 eV": 0.15, "0 to 1.5 eV": 0.3}, "shares_at_the_fermi_level_percent": {"Al 3p": 53, "Ca 3d": 22, "Cu 3d": 10, "the rest": 16}, "states_at_the_fermi_level_per_eV_per_atom_of_its_element": {"Ca 3d": 0.21, "Cu 3d": 0.048, "Al 3p": 0.18}}, "ground_state": {"method": "r²SCAN", "program": "our DFT code", "energy_above_hull_meV_per_atom": 22, "magnetic_order": "none"}, "notes_on_the_results": {"notes": ["Within 1.5 eV of the Fermi level the density of states, per eV and atom and averaged over about 0.1 eV, is highest (0.51) at +1.30 eV. Within 1.5 eV of the Fermi level it is lowest (0.15) at +0.20 eV.", "The remaining notes are on the crystal's structure and ground state.", "The crystal lies 22 meV per atom above another structure of this formula, one from Alexandria in space group P6/mmm."]}, "run_times": {"this_property": ["Our DFT code, r²SCAN single point with density of states, 2 runs (12 atoms, 252 k-points, 1,573-point k-mesh for the density of states): 19 to 21 s each on 16 vCPUs (AMD EPYC).", "Of these, the runs added for the analysis of the shells (methods run: r²SCAN) used 5.1 vCPU-minutes.", "Of these, the runs added for the analysis of the Fermi level (methods run: r²SCAN) used 5.6 vCPU-minutes.", "A calculation may also rest on runs that weren't added for it."]}}